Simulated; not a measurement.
{"property": "adsorption energy beyond DFT", "adsorbate": "GaMe3", "adsorbate_name": "trimethylgallium", "adsorbate_formula": "C3H9Ga", "surface": "bare Mo(110)", "series": ["Adsorption of compounds of Ga on bare Mo(110), changing the ligands", "Adsorption of the compounds MMe3 on bare Mo(110), changing the central atom M", "Adsorption of GaMe3 on the close-packed faces of bare metals, changing the metal", "Adsorption of GaMe3 on the metals, nitrides and oxides that meet in selective deposition, changing the surface"], "definition": "The energy of the slab with one adsorbate, less those of the relaxed clean slab and the free adsorbate, so that a negative one means binding. It has no zero-point, thermal or spin–orbit term.", "slab": "The slab was cut from the bulk crystal, with 4 atomic layers. The lowest 2 are held at the bulk's places. Its cell has 64 Mo, and one adsorbate on one side, which is 0.89 per nm².", "structures": "A value beyond DFT is from single points on r²SCAN+rVV10's lattice and structures, and not at its own minimum. The structure with the adsorbate is the lowest found in which it stays whole, from poses that learned potentials proposed. Its Ga is bonded to 3 Mo of the surface; 3 of its C are each bonded to 1 Mo of the surface.", "methods": {"RPA": "Exact exchange and the RPA's correlation on PBEsol's orbitals, with PAW, cutoffs of 570 eV for the orbitals and 200 eV for the response, and the DFT code's own corrections for that cutoff and for the mesh. It takes the whole slab, without spin, in a cell 24 Å high, with a shifted 2×2 mesh, and the free adsorbate in a box. The slab has Fermi–Dirac smearing of 0.1 eV.", "the functionals": "Plane-wave PAW DFT, with a dipole correction and Gaussian smearing of 0.2 eV, extrapolated to none. r²SCAN+rVV10 relaxed the slabs at a cutoff of 570 eV with a Γ-centred 3×3 mesh. rev-vdW-DF2 and vdW-DF2 each relaxed the lowest structure and its references again, with no search of its own (so a looser form may be lower in it) and with the slab scaled to its own lattice, at 510 eV (570 for vdW-DF2). The free adsorbate is in a box, at Γ with 0.01 eV of smearing, relaxed from a conformer that the learned potential OrbMol chose. The DFT code's cutoffs are the middle of a smooth edge, and its single points have its search for lower electronic states. The slab's runs have no spin."}, "known_errors": {"beyond DFT": "This sort of face and adsorbate is unchecked against measurements. Against 16 measured energies of NH₃ and small organic molecules on Cu, Ag, Au and Pt, RPA erred by 0.12 eV (18%) on average, and missed our marks for changes between like cases; r²SCAN+rVV10 erred by 0.22 eV (31%) in the same cases. In tests of convergence alone, a finer mesh or a higher response cutoff moved the RPA by 0.01 eV (1%) on average.", "the functionals": "Against 16 measured energies of NH₃ and small organic molecules on Cu, Ag, Au and Pt, r²SCAN+rVV10 failed our check. It missed them by 0.22 eV on average (31% of their mean), always binding too strongly, and changes between like cases by 0.22 eV (42%). The other methods' errors in the energies were 11% in rev-vdW-DF2, 34% in vdW-DF2 and 55% in RPBE (4 cases). None of those adsorbates had Ga. Against the RPA on its own structures, on Cu, Ru, Mo and TiN, r²SCAN+rVV10 bound molecules more strongly by 0.42 eV on average (44%, in 38 cases), and atoms and radicals by 0.45 eV (12%, in 17). rev-vdW-DF2 did so by 21% and 13%. In 70 random cases, two searches that were at least as thorough as this one differed by over 0.05 eV in five (by up to 1.2 eV, or about 50%), and in a sixth only one of them found a minimum with the molecule whole. So a lower structure is missed in a few per cent or more. In 25 cases, 1.3 to 2 times the area moved the energy by 0.02 eV on average (1%), and 0.19 at most. On ten metallic faces two more held layers moved CO's and O's energies by 0.06 eV on average (2%), and by 0.13 at most."}, "notes": ["In r²SCAN+rVV10 the search also met a lower product of a reaction, so the whole adsorbate is at best metastable."], "adsorption_energy_eV": {"RPA": -1.44, "r²SCAN+rVV10": -1.99, "rev-vdW-DF2": -1.66}, "agreement": "All the methods agree on the sign.", "structure": {"about": "In Å, from the slab's nearest atom, with z along the outward normal.", "cell_ang": [[10.891, 0.0, 0.0], [-3.63, 10.268, 0.0], [0.0, 0.0, 28.0]], "adsorbate": ["Ga -1.39 0.98 2.09", "C 0.22 -0.16 2.57", "H 0.92 -0.65 1.83", "H -0.16 -0.99 3.16", "H 0.88 0.48 3.16", "C -1.15 2.89 2.66", "H -0.32 2.91 3.37", "H -2.08 3.22 3.14", "H -0.90 3.71 1.94", "C -3.11 0.12 2.66", "H -3.80 -0.39 1.94", "H -2.85 -0.67 3.37", "H -3.73 0.88 3.14"], "nearest_atoms_of_the_slab": ["Mo 0.00 0.00 0.00", "Mo -0.92 2.65 -0.01", "Mo -2.81 -0.01 -0.01", "Mo -1.87 5.19 -0.11", "Mo -5.51 0.03 -0.11", "Mo 0.87 -2.56 -0.12", "Mo 2.71 0.03 -0.12", "Mo 0.88 5.18 -0.11", "Mo -4.59 -2.55 -0.11", "Mo 1.79 2.62 -0.11", "Mo -1.87 -2.57 -0.11", "Mo -3.71 2.62 -0.12", "Mo 3.59 -2.54 -0.10"]}, "run_times": ["the RPA on PBEsol's orbitals, in the DFT code (77 atoms): 238 s on one H200.", "the RPA on PBEsol's orbitals, in the DFT code (64 atoms): 235 s on one H100.", "the RPA on PBEsol's orbitals, for the free adsorbate, in the DFT code (13 atoms): 46 s on one H100."]}